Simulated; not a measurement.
{"formula": "LiScAs2O7", "space_group": "C2", "property": "band gap under pressure", "method": {"name": "r²SCAN, from cells of slightly less and more volume with the shape and atoms relaxed, at 0 K", "program": "dft", "known_error": "In our tests of r²SCAN on nine mostly stiff crystals without moments, the gap's dE/d ln V was on average 1.0 eV from the measured one and its dE/dP 7 meV per GPa, though a soft crystal's error per GPa can be many times that."}, "notes": ["The remaining notes are on the crystal's structure and ground state.", "The gap in r²SCAN is typically 20 to 30% too narrow, by our tests."], "caution": "Some of these results are doubtful; see the notes after them.", "values": {"gap_slope_with_pressure_meV_per_GPa": 41.2, "gap_slope_with_log_volume_eV": -3.87, "least_direct_gap_slope_with_log_volume_eV": -3.48, "hydrostatic_bulk_modulus_GPa": 94.0}, "structure": {"cell": {"a": 6.794, "b": 8.557, "c": 4.857, "beta": 103.97}, "sites": [["Li", "2a", 0, 0, 0], ["Sc", "2a", 0, 0.3798, 0], ["As", "4c", 0.2161, 0.7141, 0.409], ["O", "2b", 0, 0.7861, 0.5], ["O", "4c", 0.1116, 0.1957, 0.2814], ["O", "4c", 0.1755, 0.5415, 0.2506], ["O", "4c", 0.2475, 0.857, 0.1872]], "relaxed_in": "r²SCAN", "starting_structure": "a calculated one from the Materials Project"}, "ground_state": {"method": "r²SCAN", "program": "dft", "energy_above_hull_meV_per_atom": 0, "band_gap_eV": 4.65, "magnetic_order": "none"}, "notes_on_the_results": {"notes": ["With 2% less and more volume (steps of 0.02 in ln V), and the shape and atoms relaxed, the pressure changes by +1.95 and −1.80 GPa, which is a bulk modulus of 94.0 GPa. Each 1% of volume changes a by 0.45%, b by 0.36% and c by 0.19%, and the angles too.", "The r²SCAN gap changes by +78 meV when squeezed and by −77 meV when stretched, so dE/d ln V is −3.87 eV and dE/dP is 41.2 meV per GPa.", "The least direct gap changes by +69 meV when squeezed and by −71 meV when stretched, so its dE/d ln V is −3.48 eV and its dE/dP is 37.0 meV per GPa.", "Its elastic constants didn't settle whether the structure is mechanically stable, and these results are for it with its symmetry kept."]}, "run_times": {"this_property": ["r²SCAN relaxation in a fixed cell, 7 runs (11 atoms, 288 k-points): from 10 s (2 steps) to 35 s (6 steps) on 16 vCPUs (AMD EPYC), summing to 2.8 min.", "r²SCAN single point with band energies, 3 runs (11 atoms, bands at 67 k-points): from 15 s to 17 s (both of those: 75 k-points) on 4 vCPUs (AMD EPYC), summing to 48 s.", "Together these used 48 vCPU-minutes."]}}